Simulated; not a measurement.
{"material": "amorphous Zr₆₃Zn₃₇ oxide", "nominal_atomic_percent": {"O": 61.98, "Zn": 14.07, "Zr": 23.95}, "how_its_cells_were_made": "The learned potential PET-MAD-S 1.6 cooled 6 melts of about 100 atoms (starting temperature 3400 to 4000 K) at 76 to 89 K/ps, with its pressure corrected to DFT's, to 45% of their starting temperature, and then to 300 K in a few ps. VASP, in r²SCAN+rVV10 without spin, then relaxed each glass's atoms and volume at 0 K. Springs kept the hot anions from pairing. So fast a quench leaves more disorder than a real glass has, and the composition may really crystallise or unmix.", "cell": "Number 1 of 6. One cell's values scatter about the glass's.", "atoms_in_the_cell": {"O": 62, "Zn": 14, "Zr": 24}, "structure": {"method": "A learned potential's quench, last relaxed in r²SCAN+rVV10 by our DFT code.", "cubic_cell_side_angstrom": 10.68, "positions_angstrom": {"O": [[3.49, 6.35, 2.99], [0.4, 7.45, 3.19], [1.54, 10.08, 7.17], [5.04, 7.45, 8.66], [6.72, 5.14, 5.48], [1.83, 2.08, 6.83], [3.49, 3.67, 1.48], [6.49, 3.94, 8.23], [1.78, 2.56, 3.9], [4.88, 1.54, 10.53], [4.19, 0.33, 5.01], [8.68, 9.5, 1.96], [6.36, 6.51, 10.65], [1.52, 5.15, 7.65], [1.65, 7.66, 5.99], [9.63, 5.13, 4.94], [7.13, 2.13, 2.5], [1.59, 5.01, 4.9], [10.27, 1.58, 8.05], [5.38, 0.33, 2.26], [10.07, 1.79, 2.74], [6.31, 7.19, 2.56], [7.66, 1.3, 8.04], [8.54, 9.16, 9.97], [9.92, 2.39, 5.54], [3.47, 8.39, 0.72], [0.67, 9.67, 1.55], [4.18, 4.76, 4.93], [6.78, 2.47, 5.41], [10.21, 1.34, 0.04], [4.37, 2.43, 3.5], [1.5, 0.05, 4.74], [8.63, 4.19, 0.13], [9.59, 9.94, 7.37], [7.66, 6.37, 8.32], [6.01, 4.63, 2.77], [9.68, 10.19, 4.82], [9.37, 4.24, 7.57], [2.0, 2.06, 9.41], [2.7, 0.86, 1.49], [2.14, 7.6, 8.53], [10.28, 7.0, 9.27], [4.34, 7.47, 5.51], [2.98, 10.4, 9.64], [4.3, 5.08, 7.42], [1.04, 7.04, 0.72], [6.93, 10.04, 4.71], [9.69, 7.49, 6.47], [3.42, 5.24, 9.99], [8.8, 4.14, 2.69], [6.03, 3.87, 0.12], [7.67, 1.22, 10.65], [0.96, 4.48, 2.4], [7.65, 7.4, 4.86], [8.86, 6.79, 1.37], [7.02, 9.0, 7.47], [4.77, 1.99, 7.75], [0.28, 9.63, 9.64], [3.02, 9.26, 3.48], [0.65, 4.23, 9.92], [5.95, 9.3, 0.01], [4.01, 9.74, 7.26]], "Zn": [[2.47, 3.48, 10.63], [8.04, 8.0, 3.0], [5.32, 8.39, 6.88], [3.58, 8.59, 9.3], [5.21, 7.78, 1.13], [10.15, 10.5, 2.98], [9.09, 5.27, 9.27], [0.26, 6.65, 4.9], [8.35, 2.61, 6.75], [7.34, 3.69, 3.98], [4.29, 10.42, 0.61], [5.4, 3.68, 6.43], [10.48, 5.89, 2.03], [7.06, 10.4, 1.24]], "Zr": [[7.3, 5.29, 1.31], [6.25, 2.21, 9.19], [0.37, 8.39, 7.81], [1.36, 0.38, 0.07], [2.87, 0.89, 3.5], [8.41, 5.81, 6.37], [8.3, 9.12, 5.85], [2.86, 9.31, 5.59], [5.95, 0.94, 4.22], [5.27, 5.36, 9.16], [0.67, 3.3, 8.05], [5.2, 2.57, 1.57], [10.58, 3.53, 3.92], [0.14, 0.64, 6.17], [5.49, 6.26, 4.19], [1.57, 6.04, 9.67], [10.06, 8.4, 0.51], [2.92, 4.23, 3.35], [3.13, 0.92, 7.93], [6.98, 8.08, 9.28], [8.86, 2.43, 1.28], [9.1, 0.38, 9.2], [2.84, 5.85, 6.25], [2.26, 7.84, 2.34]]}}, "density": {"method": "The volume that VASP's r²SCAN+rVV10 gave after the learned potential's quench.", "known_error": "It was 4% from the measured density (root mean square) in 45 oxide glasses and dense films.", "g_per_cm3": 5.58}, "thermal_conductivity": {"method": "Calculated by the harmonic theory of Allen and Feldman, in r²SCAN+rVV10 without spin, by our plane-wave PAW DFT code. That relaxed the cell's atoms again at its volume, to 0.003 eV/Å, and found its force constants by perturbation theory, at 500 eV and Γ. They were interpolated to 4×4×4 wavevectors, with the long-ranged forces of the Born charges. A mode's diffusivity sums its couplings to the others by the heat flux, and we gave that sum's delta function a Gaussian's standard deviation of 1.1 meV, which is four spacings of the lower half of the modes. The modes have Bose–Einstein statistics, and the structure is frozen at every temperature. Anharmonicity, the long free paths of sound waves, any electrons' heat and a film's interfaces are left out.", "known_error": "It usually reads low, and it failed its check on films. For about 55 bulk oxide glasses at room temperature, it gave a median 0.8 of the measured value, and 0.65 to 1.1 for eight in ten. About a quarter of those were measured as diffusivities, which we multiplied by our own heat capacities. For 19 oxide and nitride films the median was 0.8 too, but that range was 0.5 to 1.6, and it predicted the changes between one laboratory's films no better than assuming none. In–Zn and In–Ga–Zn oxides read 0.45 to 0.75, and no oxide of Hf or Zr could be checked. Other temperatures are nearly unchecked, and the cold values can be much lower still, as Si₃N₄'s was at 100 K.", "at_300_k_w_per_m_k": 0.999, "along_x_y_and_z_at_300_k_w_per_m_k": [1.01, 0.992, 1.0], "by_temperature_w_per_m_k": {"100 K": 0.502, "150 K": 0.7, "200 K": 0.839, "250 K": 0.934, "300 K": 0.999, "400 K": 1.08, "500 K": 1.12, "600 K": 1.15}}, "dielectric_response": {"method": "Perturbation theory in r²SCAN+rVV10 by our DFT code, on a shifted 2×2×2 mesh, with the ions' part from the harmonic modes at Γ. One soft mode can dominate that part in a cell.", "known_error": "These weren't themselves checked against measurements. In 356 oxide cells both constants were a median 2% above those of a method in VASP, whose static constant erred by about 25% against measured oxides. That one was 1.6 to 1.8 times too high for five of nine films with much La or Zr, and only 0.4 to 0.6 of the four highest measured constants, those of Nb₂O₅, SrTa₂O₆, LaLuO₃ and a bismuth borate.", "electronic_dielectric_constant": 4.55, "static_dielectric_constant": 20.5, "mean_born_charges_e": {"O": -2.49, "Zn": 2.25, "Zr": 5.11}}, "run_times": ["r²SCAN+rVV10 relaxation, perturbation theory with a field and Allen–Feldman sums in our DFT code (100 atoms): 570 s on 16 vCPUs (AMD EPYC)."]}